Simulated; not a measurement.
{"formula": "RhPd2In6", "space_group": "P-3m1", "property": "optical response and colour of a metal", "method": {"name": "r²SCAN", "program": "dft", "known_error": "In our tests on 21 metals, its reflectance near 633 nm missed the measured one by 4 percentage points in the median, but by 19 to 28 in copper, TiN and AuAl₂, and in an earlier test by 38 in VN."}, "notes": ["The spectrum is that of independent particles, without local fields or spin–orbit coupling. The free electrons' damping isn't calculated, but taken as 0.1 eV. The transitions between bands are smeared by 0.1 eV, and their lifetimes, which would smooth peaks and dips, are left out.", "A reflectance is a flat surface's at normal incidence, and the colour is that of its mirror reflection in daylight. They and ε are means over polarisations. The film is free-standing and has that mean ε, and the sunlight is AM1.5G. The sphere is far smaller than the wavelength, and a value for a range is a mean over photon energy. The dip is the lowest clear local minimum from 390 to 750 nm, and its place is only rough.", "The lowest plasmon is taken as the first energy at which ε₁ rises through zero with an ε₂ under 2, or under 5 if that zero is sharp. The strongest peak of energy loss can lie far higher. Over 8 eV ε₁ often grazes zero, so the plasmon can be many eV wide, and another zero could have counted. Its energy hasn't been tested against measurement."], "structure": {"cell": {"a": 4.507, "c": 11.018}, "sites": [["Rh", "1a", 0, 0, 0], ["Pd", "2d", "1/3", "2/3", 0.3329], ["In", "2c", 0, 0, 0.246], ["In", "2d", "1/3", "2/3", 0.0793], ["In", "2d", "1/3", "2/3", 0.5844]], "relaxed_in": "r²SCAN", "starting_structure": "a calculated one from the Alexandria database"}, "values": {"unscreened_plasma_energy_of_free_electrons_eV": 7.33, "least_unscreened_plasma_energy_over_polarisations_eV": 7.14, "polarisation_of_plasmon_and_onset": "none, as they are those of the mean ε", "lowest_plasmon_eV": 12.44, "interband_onset_eV": null, "reflectance_percent": {"450 nm": 54, "550 nm": 57, "633 nm": 68, "650 nm": 71}, "permittivity_at_633_nm": {"ε1": -9.5, "ε2": 8.8}, "dip_in_reflectance": {"wavelength_nm": 480, "reflectance_percent": 48}, "interband_ε2": {"0.5 eV": 41, "0.75 eV": 26, "1 eV": 22, "1.25 eV": 11, "1.5 eV": 7.8, "2 eV": 8.3, "3 eV": 11, "5 eV": 4.4}, "plasmonic_quality_−ε1/ε2_at_633_nm": 1.1, "colour_CIELAB": {"L*": 81, "a*": 7, "b*": 5, "C*": 9}, "sunlight_absorbed_by_an_opaque_piece_percent": 25, "daylight_through_a_10_nm_film_percent": 39, "width_of_hyperbolic_range_eV": 0.0, "absorption_of_a_small_sphere_in_water_um2_per_um3": {"400 to 700 nm": 22, "700 to 1350 nm": 2.7}, "mean_interband_ε2_from_800_to_2500_nm": 20}, "ground_state": {"method": "r²SCAN", "program": "dft", "energy_above_hull_meV_per_atom": 27, "magnetic_order": "none"}, "notes_on_the_results": {"notes": ["The free electrons' plasma energy is 7.33 eV (7.4 across c and 7.1 along c). With the transitions between bands, the lowest plasmon lies at 12.44 eV, where the mean ε₁ rises through zero and ε₂, with the free electrons' part, is 0.97.", "Up to 8 eV, the mean ε₂ of the transitions between bands has local peaks of 14 at 2.8 eV and 5.4 at 5.5 eV. It is already over 1 at 0.3 eV, the lowest energy that is looked at, so no onset is given. A clear window, in which it stays under 1 just above the plasmon, is looked for only where the plasmon lies under 5 eV.", "Between 0.5 and 5 eV, a small sphere of it in water absorbs with its most prominent peak at 4.47 eV, where its cross-section for each volume is 114 μm² per μm³ and ε is −2.4 + 3.8i. The sphere's plasmon needs ε₁ near −3.5 and a small ε₂."]}, "run_times": {"this_property": ["r²SCAN single point with independent-particle optics (9 atoms, 400 k-points, 139 bands, k·p interpolation between the k-points): 2.1 min on 4 vCPUs (AMD EPYC)."]}}